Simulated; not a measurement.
{"series": "Si2H6* + Cl* → SiH3SiH2* + HCl* on δ-Ni₂Si(100)", "what_changes": "the layer that covers the face", "about": "These values are gathered from the members' own records, and the series may have further members that aren't given here. A pair of members is compared in the methods that have both. The methods disagree on it if two put it in opposite orders, each by more than any stated margin, and it's otherwise too close to tell if one is within that margin. Signs are counted likewise. A percentage is null where the mean size is within the margin. Agreement between methods doesn't show that they're right.", "quantities": [{"quantity": "the top above the reactants, in eV", "methods_and_checks": ["Plane-wave PAW DFT. rev-vdW-DF2 made the structures and vibrations, from starts that learned potentials proposed, and r²SCAN+rVV10, optB88-vdW and RPBE are single points on those structures. optB88-vdW is close kin to rev-vdW-DF2, so their agreement shows little. RPBE has no dispersion, so it binds large fragments too weakly, to the slab and to each other. A star marks what is adsorbed. Energies are electronic, with no zero-point energy unless they say so. PET-MAD ran with D3 dispersion. A covered cell keeps its whole layer, and no barrier to getting through that is counted. Against 15 barriers of small molecules on Ru, Rh, Ir and NiAl, derived from measurements (three are those of functionals that match molecular beams, one of them RPBE), the mean absolute error was 0.41 eV (46% of the mean size) in rev-vdW-DF2, 0.50 (55%) in r²SCAN+rVV10, 0.35 (39%) in optB88-vdW and 0.16 (18%) in RPBE. On average rev-vdW-DF2 put the 7 from the gas 0.56 eV (77%) too low, the 5 splittings on the surface 0.29 eV (31%) too low and the 3 recombinations 0.28 eV (22%) too high. In rev-vdW-DF2, 29 differences between them of over 0.2 eV (0.87 on average) were 58% off, and 86% had the right sign. So rev-vdW-DF2 missed our pass mark (0.2 eV and 25%, with differences under 50% off and 85% right in sign). RPBE met it. Trends between faces are barely tested. No measured case had a halogen, a precursor or a large ligand, or was on Mo or a silicide. That check is of clean faces. Among spectators only two values were checked, water's binding among O on Ru and CO's barrier to burning among O on Rh (with 0.44 of a layer, against the measured 0.5), and the mean absolute error was 0.18 eV (20% of the mean size) in rev-vdW-DF2, 0.33 (37%) in r²SCAN+rVV10, 0.18 (21%) in optB88-vdW and 0.27 (30%) in RPBE. These are too few for a pass."], "members": [{"member": "none", "rev-vdW-DF2": 1.28, "r²SCAN+rVV10": 1.45, "optB88-vdW": 1.29, "RPBE": 1.32}, {"member": "Cl*, 6 in the cell, or 5.7 a nm²", "note": "Its own record lists doubts. ", "rev-vdW-DF2": 1.49, "r²SCAN+rVV10": 1.75, "optB88-vdW": 1.49, "RPBE": 1.54}], "agreement": {"margin": 0.05, "all methods but RPBE": {"on_each_member's_sign": {"agree": 2, "disagree": 0}, "on_each_pair's_order": {"agree": 1, "disagree": 0}}, "all methods": {"on_each_member's_sign": {"agree": 2, "disagree": 0}, "on_each_pair's_order": {"agree": 1, "disagree": 0}}, "r²SCAN+rVV10 against rev-vdW-DF2": {"on_each_member's_sign": {"agree": 2, "disagree": 0}, "on_each_pair's_order": {"agree": 1, "disagree": 0}, "mean_difference": 0.215, "mean_absolute_difference_as_percent_of_the_mean_size": 15.5, "mean_absolute_difference_in_changes_between_members_as_percent_of_their_mean_size": 42.9}, "optB88-vdW against rev-vdW-DF2": {"on_each_member's_sign": {"agree": 2, "disagree": 0}, "on_each_pair's_order": {"agree": 1, "disagree": 0}, "mean_difference": 0.005, "mean_absolute_difference_as_percent_of_the_mean_size": 0.4, "mean_absolute_difference_in_changes_between_members_as_percent_of_their_mean_size": 4.8}, "RPBE against rev-vdW-DF2": {"on_each_member's_sign": {"agree": 2, "disagree": 0}, "on_each_pair's_order": {"agree": 1, "disagree": 0}, "mean_difference": 0.045, "mean_absolute_difference_as_percent_of_the_mean_size": 3.2, "mean_absolute_difference_in_changes_between_members_as_percent_of_their_mean_size": 4.8}}}]}